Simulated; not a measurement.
{"formula": "Ag2AlBS4", "space_group": "I-4", "property": "electronic permittivity and Born charges", "method": {"name": "HSE06 perturbation theory, with the ions held, on the structure from r²SCAN", "program": "dft", "known_error": "In our tests of HSE06 on 19 crystals without moments, the electronic permittivity was typically 2% from the measured one, and at worst 35% too low."}, "notes": ["Those differ slightly, which adds to the error of any difference between the runs, and can by itself fail a check.", "The indices and the reflectance, at normal incidence, hold well below the gap and above the vibrations, and the polarisability is by Clausius and Mossotti's relation. A single permittivity is a mean over directions, and the single index and the reflectance follow from the mean electronic permittivity. The principal indices are listed lowest first, and the birefringence is their spread.", "Tensors have x along a and y in the plane of a and b, and a Born tensor is that of the atom at its site's listed position, with a row for each direction of the field. An element's sites are numbered in the structure's order.", "The structure's stability wasn't tested in HSE06.", "The remaining notes are on the crystal's structure and ground state.", "r²SCAN puts Cu's and Ag's filled d levels too high, so such a compound's gap is typically 0.6 to 1.1 eV too narrow, and can close."], "caution": "Some of these results are doubtful; see the notes after them.", "values": {"electronic_permittivity": 5.7, "refractive_index": 2.39, "principal_refractive_indices": [2.328, 2.416, 2.416], "birefringence": 0.088, "reflectance_below_the_gap": 0.168, "electronic_polarisability_Å3_per_formula_unit": 21.7, "electronic_permittivity_tensor": [[5.84, 0, 0], [0, 5.84, 0], [0, 0, 5.42]], "born_charges_e": [{"site": "Ag1", "mean": 0.99, "tensor": [[1.03, -0.06, 0], [0.06, 1.03, 0], [0, 0, 0.91]]}, {"site": "Ag2", "mean": 1.13, "tensor": [[1.3, 0.06, 0], [-0.06, 1.3, 0], [0, 0, 0.79]]}, {"site": "Al", "mean": 2.72, "tensor": [[2.69, -0.17, 0], [0.17, 2.69, 0], [0, 0, 2.79]]}, {"site": "B", "mean": 1.99, "tensor": [[2.02, 0.01, 0], [-0.01, 2.02, 0], [0, 0, 1.93]]}, {"site": "S", "mean": -1.71, "tensor": [[-1.55, 0.18, 0.12], [0.1, -1.97, -0.67], [0.06, -0.58, -1.6]]}]}, "structure": {"cell": {"a": 5.59, "c": 9.546}, "sites": [["Ag", "2a", 0, 0, 0], ["Ag", "2c", 0, 0.5, 0.25], ["Al", "2b", 0, 0, 0.5], ["B", "2d", 0, 0.5, 0.75], ["S", "8g", 0.1821, 0.2784, 0.6353]], "relaxed_in": "r²SCAN", "starting_structure": "a calculated one from the Alexandria database"}, "ground_state": {"method": "r²SCAN", "program": "dft", "energy_above_hull_meV_per_atom": 28, "magnetic_order": "none"}, "notes_on_the_results": {"notes": ["The field's k-mesh was a little too coarse. So HSE06's response is corrected by two thirds of the change that r²SCAN shows from that mesh to a converged one, since HSE06's electronic permittivity changed by about that share in our tests. Uncorrected, the mean electronic permittivity is 5.52."]}, "run_times": {"this_property": ["HSE06 single point (8 atoms, 32 k-points): 10 s on 16 vCPUs (AMD EPYC).", "HSE06 DFPT permittivity and Born charges with their ground state (8 atoms, 32 k-points): 4.0 min on 16 vCPUs (AMD EPYC).", "r²SCAN DFPT permittivity and Born charges with their ground state (8 atoms, 32 k-points): 25 s on 4 vCPUs (AMD EPYC).", "r²SCAN DFPT permittivity and Born charges with their ground state (8 atoms, 5×5×5 k-mesh, 5×5×5 k-mesh for the density and further k-points of its own for the field's response): 12 s on 16 vCPUs (AMD EPYC).", "Together these used 71 vCPU-minutes."]}}